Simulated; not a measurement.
{"formula": "Mo2TeS3", "space_group": "P3m1", "property": "infrared spectrum", "method": {"name": "r²SCAN+rVV10, from the harmonic vibrations at Γ and the Born charges, with the response to a field in r²SCAN", "program": "dft", "known_error": "In our tests of r²SCAN on 200 measured infrared and Raman lines of 41 crystals, half of the frequencies were within 1.6% and nine in ten within 7%, soft ones worst, but no intensity was compared with a measurement."}, "notes": ["By symmetry, the optical modes are 5A1 + 5E, seen in both Raman and infrared spectra.", "Only a few kinds of bond are examined in naming a mode's motion, so it may also stretch others.", "The lines are at their harmonic, transverse frequencies. Stability away from Γ wasn't calculated. Intensities are areas, averaged over directions and for a mole of the formula as it's written. A relative one has the largest as 100. Brackets give the direction of the field that is absorbed. Only the main shares of the kinetic energy are given.", "The values leave out spin–orbit coupling."], "caution": "Some of these results are doubtful; see the notes after them.", "structure": {"cell": {"a": 3.259, "c": 12.854}, "sites": [["Mo", "1a", 0, 0, 0], ["Mo", "1b", "1/3", "2/3", 0.4737], ["Te", "1a", 0, 0, 0.624], ["S", "1a", 0, 0, 0.3572], ["S", "1b", "1/3", "2/3", 0.1192], ["S", "1b", "1/3", "2/3", 0.8811]], "relaxed_in": "r²SCAN+rVV10", "starting_structure": "a calculated one from the Materials Project"}, "values": {"infrared_active_lines": 10, "strongest_line_cm-1": null}, "ground_state": {"method": "r²SCAN+rVV10", "program": "dft", "energy_above_hull_meV_per_atom": 55, "magnetic_order": "none"}, "notes_on_the_results": {"notes": ["In r²SCAN+rVV10 the gap is only 0.27 eV, under the 0.3 eV that we ask of an infrared spectrum. So the spectrum's numbers are only as calculated, and none but the number of lines counts as a value.", "The Born charges, as means over directions and each element's atoms, are −1.26 for Mo, 1.39 for Te and 0.38 for S. A line's dipole needn't follow from the mean Born charges, since their principal values run from −2.31 to −0.69 for Mo and from 0.50 to 1.83 for Te.", "The remaining notes are on the crystal's structure and ground state.", "Learned potentials relaxed some other structures of this formula and put them higher, and DFT didn't calculate them, so one may still be lower.", "In r²SCAN+rVV10, a gap as narrow as this crystal's is often half the real one, or less."]}, "run_times": {"this_property": ["r²SCAN+rVV10 finite-difference Γ-point phonons with their ground state (6 atoms, 225 k-points): 51 s on 16 vCPUs (Intel Xeon).", "r²SCAN DFPT permittivity and Born charges with their ground state (6 atoms, 225 k-points, further k-points of its own for the field's response): 17 s on 16 vCPUs (Intel Xeon).", "Together these used 18 vCPU-minutes."]}}